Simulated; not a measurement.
{"reaction": "SnMe3(NEt2) → SnMe3 + NEt2", "what": "Loss of NEt2 from (diethylamido)trimethyltin as a radical, in the gas", "ligands": {"Me": "methyl", "NEt2": "diethylamido"}, "about": "Each species is calculated as one uncharged molecule in vacuum, in its lowest form found, whatever its form in a real solid, liquid or vapour. Molecules are chosen to fill series, and some have never been made.", "series": ["Loss of NEt2 from MMe3(NEt2) as a radical, in the gas", "Loss of X from SnMe3X as a radical, in the gas", "Loss of NEt2 from Sn(NEt2)Z3 as a radical, in the gas"], "method": {"program": "The DFT code, in Gaussian basis sets, with all electrons and scalar relativity (X2C).", "structures": "Shapes, conformers and spins were searched with the learned potential OrbMol-v2. The lowest few of each spin were then relaxed in PBE0-D3(BJ), which also gave the harmonic vibrations. That used x2c-TZVPPall on C and H, and the energies' basis on other atoms.", "energies": "Single points on those structures, each with a search for lower electronic states, in x2c-TZVPPall (quadruple zeta from K on) with added diffuse functions, and with no counterpoise correction. Open shells are unrestricted, and so is a singlet where that lowers it. Each species has the spin that is lowest in ωB97M-V, which is the main method. ωB97M(2) is a double hybrid.", "CCSD(T)": "On restricted Hartree–Fock orbitals, in x2c-TZVPPall, plus MP2's change on going to x2c-QZVPPall with added diffuse functions. Hf to Hg instead have cc-pwCVTZ-PP and cc-pwCVQZ-PP, with core potentials. The valence is correlated, with any shells just under it, and the rest is frozen. It isn't extrapolated to a complete basis.", "thermal_terms": "An ideal gas at 1 bar, of rigid rotors with PBE0-D3(BJ)'s unscaled harmonic vibrations. The entropy of modes under about 100 cm⁻¹ is damped by Grimme's formula. Only one conformer counts, so entropies and free energies of floppy molecules are rough. All the methods share these terms, and the spin–orbit shift.", "charges_and_bond_orders": "Intrinsic charges and spin populations come from the DFT code's own form of intrinsic atomic orbitals, and bond orders are Wiberg–Mayer indices in similar orbitals.", "spin_orbit_coupling": "Its shift is that of self-consistent two-component PBE0, in a triple-zeta basis with spin–orbit core potentials on heavy atoms. A light degenerate radical has its first-order lowering instead, and a free F, Cl or Br atom has its hydride's shift plus that lowering (an atom's from the DFT code's built-in PBE atom)."}, "check_against_measurements": "This reaction counts as unchecked, as the check had too few cases like it. On 36 measured main-group bond enthalpies (nearly all to H, halogens or alkyls, and none of them to Ga or In), ωB97M-V is off by a mean of 10 kJ/mol (3.1%), and passes the marks that were set beforehand.", "check_of_the_search": "Of 139 random reactions that were searched again, with 2.5 times the effort and other random starts, 0 of 263 species and 2 of 32 saddles came out over 4 kJ/mol lower. The largest fall in a barrier was 41 kJ/mol (13%). The reaction enthalpies moved by a mean of 0.1 kJ/mol (0.04%). That leaves out 1 whose repeat hadn't ended.", "products_less_reactants": {"enthalpy_at_298_K_kJ_per_mol": {"ωB97M-V": 263.3, "PBE0-D3(BJ)": 248.1, "r²SCAN-D4": 233.3, "ωB97M(2)": 271.6, "CCSD(T)": 273.0}, "agreement": "The 5 values agree on its sign. They span 40 kJ/mol, or 15% of ωB97M-V's.", "its_parts_kJ_per_mol": {"ωB97M-V electronic energy": 275.8, "spin–orbit shift": -0.3, "PBE0-D3(BJ) zero-point energy": -13.8, "heating to 298 K": 1.6}, "PBE0-D3(BJ)_entropy_at_298_K_J_per_mol_K": 187, "ωB97M-V_Gibbs_energy_at_1_bar_kJ_per_mol": {"298 K": 208, "500 K": 169, "700 K": 131}, "D3(BJ)_dispersion's_part_of_PBE0's_value_kJ_per_mol": 23.8}, "the_broken_bond_in_PBE0-D3(BJ)": {"ligand": "NEt2", "distances_Å": {"Sn–N": 2.054}, "bond_order": 0.78, "relaxed_force_constant_N_per_m": 245, "ligand's_intrinsic_charge_e": -0.38, "ligand's_Bader_charge_e": -0.56, "electronic_energy_to_part_the_unrelaxed_fragments_kJ_per_mol": 274, "their_relaxation_afterwards_kJ_per_mol": {"the rest": -3, "the ligand": -12}}, "ceilings_on_the_rate": {"method": "A rough ceiling, as no path was searched: the equilibrium constant, times the rate at which the two products would rejoin if every collision of hard spheres 5 Å across did so, and at most kT/h. A barrier to rejoining, a change of spin or the need to line up makes the real rate lower, perhaps by powers of ten. It's the forward rate alone, in the high-pressure limit, so a small molecule at a reactor's pressure can be far slower, and a surface far faster. The rates aren't checked against measurements, and an error of 10 kJ/mol changes one 8-fold at 300 °C. The methods share their entropies, whose error can be tenfold too, and isn't in the spread.", "200 °C": {"log10_of_the_rate_per_s": {"ωB97M-V": -9.5, "PBE0-D3(BJ)": -7.8, "r²SCAN-D4": -6.2, "ωB97M(2)": -10.4, "CCSD(T)": -10.6}, "spread_across_methods_in_powers_of_ten": 4.4, "in_ωB97M-V": {"set_by": "the products' parting", "ΔH_kJ_per_mol": 262, "log10_of_the_prefactor_of_exp(−ΔH/RT)_per_s": 19.4}}, "300 °C": {"log10_of_the_rate_per_s": {"ωB97M-V": -4.5, "PBE0-D3(BJ)": -3.1, "r²SCAN-D4": -1.7, "ωB97M(2)": -5.2, "CCSD(T)": -5.3}, "spread_across_methods_in_powers_of_ten": 3.6, "in_ωB97M-V": {"set_by": "the products' parting", "ΔH_kJ_per_mol": 261, "log10_of_the_prefactor_of_exp(−ΔH/RT)_per_s": 19.3}}, "400 °C": {"log10_of_the_rate_per_s": {"ωB97M-V": -0.9, "PBE0-D3(BJ)": 0.3, "r²SCAN-D4": 1.4, "ωB97M(2)": -1.6, "CCSD(T)": -1.7}, "spread_across_methods_in_powers_of_ten": 3.1, "in_ωB97M-V": {"set_by": "the products' parting", "ΔH_kJ_per_mol": 260, "log10_of_the_prefactor_of_exp(−ΔH/RT)_per_s": 19.2}}}, "species": [{"species": "SnMe3(NEt2)", "name": "(diethylamido)trimethyltin", "formula": "C7H19NSn", "spin": "singlet", "starts_relaxed": {"by the learned potential": 36, "by DFT, until clearly higher": 3}, "in_PBE0-D3(BJ)": {"bonds_to_the_centre": [{"ligand": "Me", "count": 3, "distances_Å": {"Sn–C": 2.143}, "bond_order": 0.87, "relaxed_force_constant_N_per_m": 214, "ligand's_intrinsic_charge_e": -0.28}, {"ligand": "NEt2", "count": 1, "distances_Å": {"Sn–N": 2.054}, "bond_order": 0.78, "relaxed_force_constant_N_per_m": 245, "ligand's_intrinsic_charge_e": -0.38}], "angles_degrees": {"C–Sn–C": [110, 111], "C–Sn–N": [106, 109, 110]}, "centre's_charge_e": {"intrinsic": 1.25, "Bader": 1.74}, "dipole_moment_D": 0.64, "highest_filled_level_eV": -5.65, "orbital_gap_eV": 5.31, "zero_point_energy_kJ_per_mol": 646.6, "entropy_at_298_K_J_per_mol_K": 523, "strongest_harmonic_infrared_bands_[cm⁻¹,km/mol]": [[775, 134], [1226, 73], [2932, 76], [2986, 127], [3108, 94]], "atoms_Å": "Sn 0.000 0.000 0.000; C -1.849 0.072 -1.082; H -2.292 -0.924 -1.100; H -1.671 0.399 -2.107; H -2.549 0.759 -0.609; C 0.615 1.970 0.609; H -0.123 2.406 1.281; H 0.723 2.620 -0.260; H 1.571 1.916 1.129; C 1.505 -0.955 -1.190; H 2.448 -1.021 -0.647; H 1.185 -1.961 -1.463; H 1.667 -0.382 -2.103; C -2.246 -0.021 2.475; C -0.918 -0.669 2.810; N -0.249 -1.204 1.646; C 0.859 -2.075 1.977; C 2.070 -1.406 2.619; H -2.761 0.291 3.385; H -2.118 0.873 1.859; H -2.889 -0.715 1.931; H -0.306 0.059 3.370; H -1.099 -1.501 3.506; H 1.181 -2.593 1.069; H 0.489 -2.859 2.654; H 2.853 -2.138 2.832; H 2.495 -0.647 1.956; H 1.808 -0.917 3.559"}}, {"species": "SnMe3", "name": "trimethyltin", "formula": "C3H9Sn", "spin": "doublet", "⟨S²⟩_in_ωB97M-V": 0.752, "starts_relaxed": {"by the learned potential": 16, "by DFT, until clearly higher": 1}, "in_PBE0-D3(BJ)": {"bonds_to_the_centre": [{"ligand": "Me", "count": 3, "distances_Å": {"Sn–C": 2.164}, "bond_order": 0.91, "relaxed_force_constant_N_per_m": 194, "ligand's_intrinsic_charge_e": -0.28}], "angles_degrees": {"C–Sn–C": [108]}, "centre's_charge_e": {"intrinsic": 0.84, "Bader": 1.14}, "centre's_intrinsic_spin_population": 0.81, "dipole_moment_D": 0.38, "highest_filled_level_eV": -5.3, "orbital_gap_eV": 2.93, "zero_point_energy_kJ_per_mol": 280.2, "entropy_at_298_K_J_per_mol_K": 373, "strongest_harmonic_infrared_bands_[cm⁻¹,km/mol]": [[513, 70], [776, 134], [3052, 39], [3145, 23], [3166, 16]], "atoms_Å": "Sn 0.000 0.000 0.000; C 1.465 -0.328 1.559; H 2.473 -0.183 1.174; H 1.284 0.391 2.361; H 1.377 -1.337 1.961; C -1.965 -0.223 0.880; H -2.063 0.494 1.698; H -2.096 -1.230 1.273; H -2.740 -0.026 0.140; C 0.196 2.050 -0.667; H -0.552 2.279 -1.426; H 0.046 2.709 0.191; H 1.188 2.225 -1.080"}}, {"species": "NEt2", "name": "diethylaminyl radical", "formula": "C4H10N", "smiles": "CC[N]CC", "spin": "doublet", "⟨S²⟩_in_ωB97M-V": 0.754}], "run_times": ["search over shapes, conformers and spins, with the learned potential OrbMol-v2, 3 runs (13 to 28 atoms): 29 to 381 s each on 4 vCPUs (AMD EPYC).", "PBE0-D3(BJ) relaxations and vibrations, in the DFT code (28 atoms): 289 s on 16 vCPUs (AMD EPYC).", "single points in four functionals, with PBE0's charges and bond orders, in the DFT code (28 atoms): 164 s on 16 vCPUs (AMD EPYC).", "PBE0-D3(BJ) relaxations and vibrations, in the DFT code, 2 runs (13 to 15 atoms): 48 to 248 s each on 4 vCPUs (AMD EPYC).", "single points in four functionals, with PBE0's charges and bond orders, in the DFT code, 2 runs (13 to 15 atoms): 64 to 102 s each on 4 vCPUs (AMD EPYC).", "PBE0 single points without and with spin–orbit coupling, in the DFT code (28 atoms): 28 s on 8 vCPUs (AMD EPYC).", "CCSD(T) in a triple-zeta basis, and MP2 in a quadruple-zeta one, in the DFT code (28 atoms): 36 s on one H200.", "PBE0 single points without and with spin–orbit coupling, in the DFT code, 2 runs (13 to 15 atoms): 35 to 57 s each on 4 vCPUs (AMD EPYC).", "CCSD(T) in a triple-zeta basis, and MP2 in a quadruple-zeta one, in the DFT code, 2 runs (13 to 15 atoms): 129 to 183 s each on 16 vCPUs (AMD EPYC).", "PBE0-D3(BJ) single points of the two unrelaxed fragments, in the DFT code (13 atoms): 11 s on 8 vCPUs (AMD EPYC)."]}